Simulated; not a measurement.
{"formula": "NaMgF3", "space_group": "Cmcm", "property": "effective masses", "method": {"name": "r²SCAN without spin–orbit coupling or phonons, as the bare bands' conductivity masses, averaged over each edge's carriers at 300 K", "program": "The DFT code and BoltzTraP2 26.3.1", "known_error": "We have no test on bands as narrow as its holes', whose masses depend strongly on the functional, and whose real carriers often hop as small polarons, while in our tests the electrons' masses of 12 semiconductors were 8% off HSE06's."}, "notes": ["A carrier's mass is the harmonic mean over directions.", "The distance to the next band is the least at one k-point, among the states within 0.1 eV of the edge.", "The remaining notes are on the crystal's structure and ground state.", "A real form can lie above another if it is made at high pressure or temperature. DFT can also misrank two forms, as r²SCAN puts rutile above anatase, and hcp Co above bcc.", "The gap of a halide in r²SCAN is typically 25 to 35% too narrow, by our tests."], "values": {"electron_mass_mₑ": 0.55, "electron_masses_by_direction_mₑ": {"along a": 0.54, "along b": 0.55, "along c": 0.56}, "electron_density_of_states_mass_mₑ": 0.55, "effective_density_of_conduction_states_at_300_K_per_cm3": 1e+19, "conduction_bottom_at": "Γ", "distance_to_the_next_conduction_band_eV": 2.95, "hole_mass_mₑ": 5.1, "hole_masses_by_direction_mₑ": {"along c": 2.4, "along a": 8.2, "along b": 17}, "hole_density_of_states_mass_mₑ": 7.2, "effective_density_of_valence_states_at_300_K_per_cm3": 4.8e+20, "valence_top_at": "Γ", "distance_to_the_next_valence_band_eV": 0.0}, "structure": {"cell": {"a": 2.987, "b": 9.963, "c": 7.326}, "sites": [["Na", "4c", 0, 0.2561, 0.25], ["Mg", "4a", 0, 0, 0], ["F", "4c", 0, 0.9282, 0.25], ["F", "8f", 0, 0.3728, 0.5578]], "relaxed_in": "r²SCAN", "starting_structure": "a calculated one from the Materials Project"}, "ground_state": {"method": "r²SCAN", "program": "dft", "energy_above_hull_meV_per_atom": 28, "magnetic_order": "none"}, "notes_on_the_results": {"notes": ["The remaining notes are on the crystal's structure and ground state.", "The crystal lies 28 meV per atom above another structure of this formula, a measured one (COD 9010943) in space group Pnma."]}, "run_times": {"this_property": ["r²SCAN single point with band energies (10 atoms, 96 k-points, bands at 96 k-points): 10 s on 4 vCPUs (AMD EPYC).", "r²SCAN single point with band energies, 4 runs (10 atoms, 96 k-points): from 6 s (bands at 252 k-points) to 12 s (bands at 278 k-points) on 16 vCPUs (AMD EPYC), summing to 34 s.", "BoltzTraP2, band interpolation and Boltzmann transport (10 atoms, 8 bands, 602 irreducible k-points): 9 s on 4 vCPUs (AMD EPYC).", "Together these used 10 vCPU-minutes."]}}